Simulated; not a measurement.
{"formula": "Pd11In5", "space_group": "P2/m", "property": "relaxed structure and formation energy", "method": {"name": "r²SCAN", "program": "dft", "known_error": "On alloys and other crystals with few anions or none in our tests, it missed measured formation enthalpies by 0.05 eV per atom and volumes by 1.5% on average. Its competing phases and elements may have used any of our builds. Put on one zero, their energies agreed within 0.13 meV per atom in nine of ten, but about one magnetic run in fifty ended in another state."}, "notes": ["A learned potential took the relaxation's first steps, and DFT finished it. No distortion of lower symmetry was looked for, except any that an order of spins or orbitals brings, so the crystal may be unstable against one.", "The hull is built from a list of measured and predicted phases of these elements, in the same method. Most of those were relaxed by a learned potential and then loosely by DFT, which in a few left the potential's cell as it was.", "In our tests the cohesive energies of 22 transition metals missed by 0.4 eV per atom on average, and a compound carries its elements' errors in proportion.", "The states at the Fermi level are averaged over about 0.1 eV.", "A label such as Pd1 counts that element's sites, in the structure's order.", "The formation energy is relative to fcc Pd (ferromagnetic in r²SCAN, unlike the real metal; the moments lower that metal by about 10 meV per Pd atom) and tetragonal In.", "Our list of phases has no other structure of this formula, so none was compared."], "structure": {"cell": {"a": 5.657, "b": 4.102, "c": 11.295, "beta": 93.25}, "sites": [["Pd", "1a", 0, 0, 0], ["Pd", "1c", 0, 0, 0.5], ["Pd", "1d", 0.5, 0, 0], ["Pd", "2m", 0.0349, 0, 0.2475], ["Pd", "2m", 0.4701, 0, 0.7459], ["Pd", "2n", 0.238, 0.5, 0.8799], ["Pd", "2n", 0.2854, 0.5, 0.3835], ["In", "1g", 0.5, 0, 0.5], ["In", "2n", 0.2003, 0.5, 0.6416], ["In", "2n", 0.2658, 0.5, 0.1256]], "relaxed_in": "r²SCAN", "before_relaxation": {"source": "a guess, made by putting other elements into another crystal's structure, and relaxing or resizing it with learned potentials", "space_group": "P2/m", "cell": {"a": 5.676, "b": 4.083, "c": 11.34, "beta": 92.49}, "sites": [["Pd", "1a", 0, 0, 0], ["Pd", "1c", 0, 0, 0.5], ["Pd", "1d", 0.5, 0, 0], ["Pd", "2m", 0.0364, 0, 0.2478], ["Pd", "2m", 0.4686, 0, 0.7464], ["Pd", "2n", 0.2366, 0.5, 0.8795], ["Pd", "2n", 0.2857, 0.5, 0.3829], ["In", "1g", 0.5, 0, 0.5], ["In", "2n", 0.2, 0.5, 0.6411], ["In", "2n", 0.2668, 0.5, 0.1253]]}}, "values": {"formation_energy_eV_per_atom": -0.543, "energy_above_hull_meV_per_atom": 7, "cohesive_energy_eV_per_atom": 4.11, "band_gap_eV": 0.0, "states_at_fermi_level_per_eV_per_atom": 0.23, "unenhanced_sommerfeld_coefficient_mJ_per_K2_per_mol_of_atoms": 0.55, "density_g_per_cm3": 11.07, "volume_Å3_per_atom": 16.36, "magnetic_order": "none", "dimensions_of_bonding": 3, "is_polar": false, "nearest_neighbours_Å": {"Pd–In": 2.69, "Pd–Pd": 2.79}, "neighbours": {"Pd1 and Pd3": "8 Pd at 2.79 to 2.87 Å and 4 In at 2.86 to 2.87 Å [cuboctahedron]", "Pd2 and Pd7": "6 In at 2.69 to 2.98 Å and 6 Pd at 2.87 to 2.96 Å [cuboctahedron]", "Pd4": "4 In (2 at 2.78 and 2 at 2.83 Å) and 8 Pd at 2.79 to 2.90 Å [cuboctahedron]", "Pd5": "5 In (2 at 2.78, 1 at 2.79 and 2 at 2.88 Å) and 7 Pd at 2.80 to 2.91 Å [cuboctahedron]", "Pd6": "4 In at 2.69 to 2.85 Å and 8 Pd at 2.83 to 2.91 Å [cuboctahedron]", "In1": "8 Pd (4 at 2.69, 2 at 2.79 and 2 at 2.83 Å) and 4 In at 3.15 Å [cuboctahedron]", "In2": "10 Pd at 2.69 to 2.98 Å and 2 In at 3.15 Å [cuboctahedron]", "In3": "12 Pd at 2.77 to 2.91 Å [cuboctahedron]"}, "lowest_mixture_of_other_formulas": [{"formula": "Pd2In", "space_group": "Pnma", "share_of_atoms": 0.75, "formation_energy_eV_per_atom": -0.566, "structure_is_from": "the Materials Project"}, {"formula": "Pd3In", "space_group": "I4/mmm", "share_of_atoms": 0.25, "formation_energy_eV_per_atom": -0.503, "structure_is_from": "the Materials Project"}], "energy_above_that_mixture_meV_per_atom": 7}, "notes_on_the_results": {"notes": ["The relaxed crystal is itself among the listed phases, one built by analogy with a form of Pt₁₁In₅.", "No lower state came from starting with parallel spins."]}, "run_times": {"relaxation_and_ground_state": ["The learned potential PET-MAD, first guess at the structure, which DFT may not use (16 atoms): 19 s on 4 vCPUs (Intel Xeon).", "r²SCAN single point (16 atoms, 32 k-points, spin-polarised): 28 s on 4 vCPUs (Intel Xeon).", "r²SCAN single point, 4 runs (16 atoms): from 12 s (140 k-points, light settings) to 47 s (360 k-points) on 16 vCPUs, summing to 90 s.", "r²SCAN relaxation (16 atoms, 168 k-points, 4 steps): 12 s on 16 vCPUs (AMD EPYC).", "r²SCAN single point with band energies (16 atoms, 180 k-points, bands at 249 k-points): 33 s on 16 vCPUs (AMD EPYC).", "Together these used 39 vCPU-minutes."]}}